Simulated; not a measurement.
{"formula": "ZrC", "space_group": "Fm-3m", "property": "sound speeds, the Debye temperature, and rough estimates of the thermal conductivity", "method": {"name": "Christoffel's equation for sound, starting from the crystal as relaxed in PBE", "program": "dft", "run_in": "PBE", "by_quantity": ["Debye temperature, longitudinal speed of sound, transverse speed of sound: PBE, from the elastic constants"], "in_general": "The elastic constants, from strained cells in the ground state's own method, give the speeds and the Debye temperature. Cahill's model gives the conductivity of a glass, and Slack's formula a rough one for the crystal, with no scattering calculated and the anharmonicity guessed from Poisson's ratio. In our test on 51 measured crystals, with r²SCAN's elastic constants, Slack's was typically off by a factor of 2.6, either way. The ground state's own program gives the stresses. Our own scripts fit the elastic constants to them, and apply the published formulas."}, "values": {"longitudinal_sound_speed_of_a_polycrystal_in_km/s": 8.18, "shear_sound_speed_of_a_polycrystal_in_km/s": 4.97, "Debye_mean_of_the_sound_speeds_in_km/s": 5.49, "highest_sound_speed_in_any_direction_in_km/s": 8.38, "lowest_sound_speed_in_any_direction_in_km/s": 4.82, "acoustic_impedance_of_a_polycrystal_in_MRayl": 53.7, "Debye_temperature_from_the_elastic_constants_in_K": 694, "least_lattice_thermal_conductivity_at_300_K_by_Cahill's_model_in_W/(m_K)": 1.37, "lattice_thermal_conductivity_at_300_K_by_Slack's_formula_in_W/(m_K)": null}, "structure": {"cell": {"a": 4.709}, "sites": [["Zr", "4a", 0, 0, 0], ["C", "4b", 0.5, 0.5, 0.5]], "relaxed_in": "PBE", "starting_structure": "a measured one from the Crystallography Open Database"}, "notes_on_the_results": {"notes": ["Sound, from the elastic constants by the DFT code's PBE: in a polycrystal 8.18 km/s lengthwise and 4.97 in shear, from a bulk modulus of 223 GPa, a shear modulus of 162 GPa and a density of 6.57 g/cm³. Its acoustic impedance is 53.7 MRayl.", "The three waves' speeds in km/s are 8.38, 4.82 and 4.82 along a. Over all directions they range from 4.82 to 8.38.", "Debye temperature: 694 K, from a mean speed of 5.49 km/s, which is over the single crystal's directions and weights the slowest waves most.", "Cahill's model gives 1.37 W/(m K) at 300 K for the conductivity that its lattice would have as a glass, which is roughly the least that it could have.", "In PBE it is a metal, whose electrons carry and scatter heat, so Slack's estimate is left out."]}, "run_times": {"this_calculation": ["PBE relaxation in a fixed cell for the elastic constants, 2 runs (2 atoms, 25×25×25 k-mesh, 1 step): 3 to 7 s each on 16 vCPUs (Intel Xeon)."]}}